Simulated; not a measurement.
{"material": "amorphous Al₅₃Si₃₉B₈ oxynitride with 34% N", "nominal_atomic_percent": {"Al": 21.64, "B": 3.27, "N": 20.12, "O": 39.05, "Si": 15.93}, "how_its_cells_were_made": "The learned potential PET-MAD-S 1.6 cooled 6 melts of about 98 atoms (starting temperature 3700 to 4400 K) at 100 to 120 K/ps, with its pressure corrected to DFT's, to 45% of their starting temperature, and then to 300 K in a few ps. VASP, in r²SCAN+rVV10 without spin, then relaxed each glass's atoms and volume at 0 K. Springs kept the hot anions from pairing. So fast a quench leaves more disorder than a real glass has, and the composition may really crystallise or unmix.", "cell": "Number 2 of 6. One cell's values scatter about the glass's.", "atoms_in_the_cell": {"Al": 22, "B": 4, "N": 20, "O": 39, "Si": 15}, "structure": {"method": "A learned potential's quench, last relaxed in r²SCAN+rVV10 by our DFT code.", "cubic_cell_side_angstrom": 10.347, "positions_angstrom": {"Al": [[5.13, 1.73, 1.29], [7.59, 6.64, 6.19], [4.19, 4.69, 7.93], [3.35, 7.98, 8.27], [5.31, 9.68, 10.24], [5.14, 8.35, 5.64], [7.65, 3.66, 4.78], [0.68, 3.76, 5.74], [7.67, 4.57, 1.74], [1.36, 1.46, 7.78], [9.87, 3.16, 2.56], [2.36, 0.08, 0.04], [1.23, 6.7, 2.17], [10.18, 1.06, 10.35], [6.41, 8.19, 8.39], [3.57, 2.3, 6.65], [0.72, 0.18, 2.48], [10.29, 8.51, 5.4], [2.87, 2.85, 9.96], [6.2, 9.81, 2.36], [3.77, 4.73, 1.82], [1.84, 6.17, 6.21]], "B": [[1.65, 4.63, 3.69], [7.02, 3.17, 10.22], [3.14, 9.86, 6.16], [9.68, 5.42, 7.73]], "N": [[8.31, 5.7, 7.66], [2.27, 4.8, 5.0], [2.66, 6.15, 8.03], [2.03, 5.1, 2.45], [1.59, 1.52, 9.61], [6.94, 7.06, 9.85], [7.76, 9.11, 2.93], [7.77, 4.44, 10.11], [7.07, 5.35, 4.99], [6.3, 9.82, 5.27], [0.04, 5.12, 8.99], [3.19, 9.88, 4.65], [8.97, 0.09, 9.24], [4.77, 4.69, 3.46], [8.56, 7.82, 4.91], [0.76, 9.73, 0.82], [3.51, 2.33, 4.67], [3.68, 8.7, 6.69], [1.45, 7.55, 5.17], [7.06, 6.32, 2.36]], "O": [[9.17, 3.01, 5.67], [1.42, 6.86, 0.28], [6.33, 10.01, 8.8], [5.74, 5.04, 8.51], [2.37, 4.52, 10.22], [0.55, 3.71, 3.88], [4.03, 0.5, 0.21], [8.86, 0.3, 5.01], [2.32, 0.9, 2.53], [3.72, 3.06, 8.45], [6.91, 2.21, 9.29], [7.6, 1.16, 7.08], [1.72, 2.94, 6.87], [2.29, 8.05, 2.6], [9.69, 4.43, 1.33], [4.77, 5.9, 0.95], [7.99, 8.47, 7.6], [6.03, 7.33, 6.83], [9.54, 2.6, 9.8], [4.75, 8.29, 9.23], [6.47, 3.11, 1.13], [6.38, 0.47, 0.91], [10.08, 1.55, 1.9], [2.18, 8.92, 9.29], [9.84, 7.06, 2.48], [0.02, 9.04, 7.05], [0.6, 9.55, 3.95], [3.88, 3.0, 1.12], [5.51, 8.49, 1.34], [5.29, 7.34, 4.21], [9.97, 7.97, 9.32], [8.23, 3.56, 3.1], [0.17, 5.35, 6.56], [2.62, 0.6, 6.88], [10.17, 1.21, 7.13], [5.02, 1.35, 6.88], [4.91, 0.75, 2.86], [6.74, 2.2, 4.97], [4.37, 4.1, 6.28]], "Si": [[1.63, 5.64, 9.38], [6.0, 6.95, 0.93], [0.88, 8.38, 10.19], [7.8, 9.41, 4.61], [8.99, 1.44, 6.17], [7.52, 0.79, 8.78], [9.5, 4.15, 10.07], [3.84, 4.0, 4.73], [3.45, 0.96, 3.71], [5.93, 5.89, 3.86], [8.39, 7.5, 3.07], [7.17, 5.62, 8.97], [6.22, 1.04, 5.94], [2.09, 8.65, 4.08], [9.31, 9.05, 8.27]]}}, "density": {"method": "The volume that VASP's r²SCAN+rVV10 gave after the learned potential's quench.", "known_error": "It was 4% from the measured density (root mean square) in 45 oxide glasses and dense films.", "g_per_cm3": 2.94}, "thermal_conductivity": {"method": "Calculated by the harmonic theory of Allen and Feldman, in r²SCAN+rVV10 without spin, by our plane-wave PAW DFT code. That relaxed the cell's atoms again at its volume, to 0.003 eV/Å, and found its force constants by perturbation theory, at 500 eV and Γ. They were interpolated to 4×4×4 wavevectors, with the long-ranged forces of the Born charges. A mode's diffusivity sums its couplings to the others by the heat flux, and we gave that sum's delta function a Gaussian's standard deviation of 1.7 meV, which is four spacings of the lower half of the modes. The modes have Bose–Einstein statistics, and the structure is frozen at every temperature. Anharmonicity, the long free paths of sound waves, any electrons' heat and a film's interfaces are left out.", "known_error": "It usually reads low, and it failed its check on films. For about 55 bulk oxide glasses at room temperature, it gave a median 0.8 of the measured value, and 0.65 to 1.1 for eight in ten. About a quarter of those were measured as diffusivities, which we multiplied by our own heat capacities. For 19 oxide and nitride films the median was 0.8 too, but that range was 0.5 to 1.6, and it predicted the changes between one laboratory's films no better than assuming none. In–Zn and In–Ga–Zn oxides read 0.45 to 0.75, and no oxide of Hf or Zr could be checked. Other temperatures are nearly unchecked, and the cold values can be much lower still, as Si₃N₄'s was at 100 K.", "cautions": ["Some of these results are doubtful; see the notes after them."], "at_300_k_w_per_m_k": 1.23, "along_x_y_and_z_at_300_k_w_per_m_k": [1.2, 1.32, 1.17], "by_temperature_w_per_m_k": {"100 K": 0.481, "150 K": 0.754, "200 K": 0.961, "250 K": 1.11, "300 K": 1.23, "400 K": 1.38, "500 K": 1.47, "600 K": 1.52}, "notes_on_the_results": {"cautions": ["In this cell, halving or doubling the Gaussian changes the value at 100 K by 11%."]}}, "dielectric_response": {"method": "Perturbation theory in r²SCAN+rVV10 by our DFT code, on a shifted 2×2×2 mesh, with the ions' part from the harmonic modes at Γ. One soft mode can dominate that part in a cell.", "known_error": "These weren't themselves checked against measurements. In 356 oxide cells both constants were a median 2% above those of a method in VASP, whose static constant erred by about 25% against measured oxides. That one was 1.6 to 1.8 times too high for five of nine films with much La or Zr, and only 0.4 to 0.6 of the four highest measured constants, those of Nb₂O₅, SrTa₂O₆, LaLuO₃ and a bismuth borate.", "electronic_dielectric_constant": 3.12, "static_dielectric_constant": 7.45, "mean_born_charges_e": {"Al": 2.81, "B": 2.04, "N": -2.18, "O": -1.88, "Si": 3.13}}, "run_times": ["r²SCAN+rVV10 relaxation, perturbation theory with a field and Allen–Feldman sums in our DFT code (100 atoms): 390 s on 16 vCPUs (AMD EPYC)."]}